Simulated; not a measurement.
{"formula": "ScMg3Co8", "space_group": "P3m1", "property": "orbital make-up of the electronic states", "method": {"name": "r²SCAN, with Löwdin's projections of the states", "program": "our DFT code", "known_error": "In our tests on 61 crystals, our DFT code and VASP agreed within 0.05 eV on a centre and 1 point on a share nine times in ten, but another choice of orbitals often changes a share by 10 to 60% of itself, and typically moves a centre by 0.1 eV, or by 0.3 for an early metal's d and 0.7 for a metal's p."}, "notes": ["Our DFT code projects the states on free atoms' orbitals, made orthogonal by Löwdin's method, and our own script averages over energy, so counts and shares are approximate.", "A shell's centre is the mean energy of the middle 80% of its filled states, over all its element's atoms, and its marks are the means around their 10% and 90% points. Its count includes its share of the bonds, so a formally empty shell has one too.", "Energies are from the Fermi level, and states are counted down to −12 eV, or −17 for Sc 3d. A shell may have gaps between its marks, so its centre is a mean and needn't be a level. Weight in a distant band can pull a mark far out, and the centre too.", "Densities of states are of both spins, and are converged to about 5%, except beside narrow peaks and in dips. Those at the Fermi level are averaged over about 0.1 eV, so beside a steep edge they take in its tail.", "The rest of the states lies in shells that aren't named, such as most elements' outer s, or in no orbital, as between the atoms. Most metals' empty p shells aren't projected on, so their neighbours' counts and shares take in part of that weight.", "The d shell of Sc is wide enough to take in part of the neighbours' states, so its weight in the filled states and at the Fermi level can be too high.", "The remaining notes are on the crystal's structure and ground state.", "r²SCAN puts the magnetic metals Cr, Fe and Co too low in energy beside many of their compounds, so one that has been made can seem unstable, most of all where that element is among its competing phases.", "r²SCAN can give a metal moments that are too large, or that the real one lacks, and can choose the wrong order."], "structure": {"cell": {"a": 4.836, "c": 7.901}, "sites": [["Sc", "1a", 0, 0, 0], ["Mg", "1a", 0, 0, 0.3782], ["Mg", "1b", "1/3", "2/3", 0.4962], ["Mg", "1b", "1/3", "2/3", 0.8678], ["Co", "1c", "2/3", "1/3", 0.4324], ["Co", "1c", "2/3", "1/3", 0.9359], ["Co", "3d", 0.4968, 0.5032, 0.1859], ["Co", "3d", 0.8355, 0.1645, 0.6847]], "relaxed_in": "r²SCAN", "starting_structure": "a calculated one from the Alexandria database"}, "values": {"filled_shells": {"Sc 3d": {"electrons_per_atom": 2.1, "centre_eV": -2.17, "lower_mark_eV": -4.6, "upper_mark_eV": -0.4}, "Co 3d": {"electrons_per_atom": 7.8, "centre_eV": -2.68, "lower_mark_eV": -4.4, "upper_mark_eV": -1.0}}, "states_at_the_fermi_level_per_eV_per_atom": 0.73, "mean_states_per_eV_per_atom_in_ranges_from_the_fermi_level": {"−1.5 to 0 eV": 0.79, "−0.3 to 0 eV": 0.69, "0 to 0.3 eV": 0.86, "0 to 1.5 eV": 0.89}, "shares_at_the_fermi_level_percent": {"Co 3d": 76, "Sc 3d": 5, "the rest": 19}, "states_at_the_fermi_level_per_eV_per_atom_of_its_element": {"Sc 3d": 0.46, "Co 3d": 0.83}}, "ground_state": {"method": "r²SCAN", "program": "our DFT code", "energy_above_hull_meV_per_atom": 11, "magnetic_order": "ferromagnetic"}, "notes_on_the_results": {"notes": ["Within 1.5 eV of the Fermi level the density of states, per eV and atom and averaged over about 0.1 eV, is highest (1.33) at the lower end of that range. Within 1.5 eV of the Fermi level it is lowest (0.53) at +1.35 eV."]}, "run_times": {"this_property": ["Our DFT code, r²SCAN single point with density of states (12 atoms, 405 k-points, 2,304-point k-mesh for the density of states, spin-polarised): 2.0 min on 16 vCPUs (AMD EPYC)."]}}